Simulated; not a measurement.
{"material": "amorphous SiO₂/largely crystalline HfO₂ with an oxide layer of P, at 3.6×10¹⁴ cations/cm²", "family": "thinner and thicker dipole layers between amorphous silica and largely crystalline hafnia", "design": {"dopant": "P", "codopant": null, "share": 50, "cations": 4}, "added_cations_1e14_per_cm2": {"P": 3.63}, "method": "Learned potentials made this structure. NEP89 quenched the two films, and PET-MAD relaxed them, and then, with every mass set to 25 u, melted the middle of the stack at 5000 K, held it at 3200 K for 4.5 ps, cooled it to 1400 K in 9 ps and then to 100 K, and relaxed it. r²SCAN at 500 eV (PAW, Γ point, dipole correction) then relaxed it for up to 12 steps, towards 0.12 eV/Å. Atoms tagged 0 stayed where the potentials put them, and those tagged 2 moved as one body. The undoped stacks' and crystalline oxides' values were calculated beforehand in the DFT code, with the same PAW files. A threshold shift is the vacuum step of a blank, which is the same stack with a layer of HfO₂, less this stack's. In trials with P alone, at eight cations a cell, no chain of bonds joined the silica to the hafnia in 3 of 16 cells. The shift of such a cell is that of two separate faces with the oxide between them, and not of a bonded gate stack. The blank's layer has as many cations as this one. What HSE06 adds to the blank is taken from a blank with eight. No cell was tested for whether bonds still join the silica to the hafnia.", "check_against_measurements": "At this dose the method failed its check. With La, Al and Y, mean shifts from the blank were 0.165 V off, where predicting no shift gives 0.166, though the three came out in the measured order. From the stack with no layer, which wasn't the check's zero, they were 0.05 V off. The measured values were interpolated or scaled from other doses, and the other elements and quantities are unchecked at this one. No measured shift was compared for P.", "limits": "There is no silicon channel, gate metal or fixed charge, and the layer was put at the interface by hand. The potentials have no explicit long-range electrostatics. PET-MAD's energies favour large dipoles more than r²SCAN's do, so it probably exaggerates differences between layers. The slab's free faces can set its gap. The melt's height is fixed by an assumed volume for each oxide, which the added thickness mostly repeats.", "note": "This is one small glass. Its step scatters from glass to glass by 0.6 to 1.2 V, depending on the layer, so only the mean of many is a prediction. A state's shares are as the DFT code divides it among the atoms, and another division would give other shares.", "zero_of_the_shifts": "The blank only adds HfO₂ to HfO₂, which should shift nothing, yet its vacuum step lies 0.21 ± 0.05 V from that of the stack with no layer, for an unknown cause. So the zero of these shifts is unsure by about that much, and those from the blank were mostly more negative than the measured ones.", "threshold_shift_of_all_cells_V": {"mean": -0.43, "standard_error": 0.091, "cells": 123, "mean_from_the_stack_with_no_layer": -0.207}, "r2SCAN": {"vacuum_step_hafnia_less_silica_eV": -0.851, "slab_gap_eV": 4.083, "highest_filled_state_shares": {"Si": 0.0, "O": 0.94, "Hf": 0.05, "P": 0.0}, "lowest_empty_state_shares": {"Si": 0.0, "O": 0.44, "Hf": 0.56, "P": 0.0}, "threshold_shift_V": -0.861, "largest_force_left_eV_per_angstrom": 0.08, "dopants": {"P": {"effective_coordination_number": 3.97, "oxygen_bond_angstrom": 1.542, "share_of_its_oxygens_on_Si": 0.12, "share_of_its_oxygens_on_Hf": 0.88}}, "Si_O_Si_bridges": 45, "oxygens_on_one_Si": 6, "O_O_bonds": 0}, "structure_from_the_learned_potentials": {"cell_angstrom": [10.5, 10.5, 29.0], "elements": "Si O Si O O O O Si Si Si O Si Si O O O O O Si O O O Si Si O O Si O O Si Si O Si O O O O O Si O O Si O O O O O Si Si O O O O Si Si O O O O O O Si Si O O O O Si O Si O O O Hf Hf O Hf Hf O Hf Hf O O O O O O O O O Hf Hf Hf O O O O O O O Hf Hf Hf Hf O O O O Hf O O O Hf O O Hf O O O O O Hf O O O O O Hf O O O O Hf O Hf Hf Hf Hf O O O O O Hf O O O O O O O O P O P P P O", "tags": "11111001000011011001110101010110000100111000010100101100000111001011101122211121121121111122211112121112121211111212221211212212111211111211122111111111111111", "positions_angstrom": [[6.404, 6.829, 9.998], [9.433, 9.512, 12.593], [1.828, 4.327, 10.935], [3.466, 1.556, 12.431], [7.2, 0.278, 10.168], [4.228, 0.771, 6.32], [3.615, 0.023, 8.674], [10.124, 6.092, 10.391], [8.544, 1.323, 6.436], [1.654, 8.799, 6.94], [7.317, 7.693, 6.417], [6.32, 3.353, 6.472], [7.759, 4.465, 11.221], [7.052, 3.213, 10.452], [10.498, 6.438, 8.861], [6.81, 5.788, 11.188], [9.094, 4.848, 10.399], [3.289, 8.769, 6.771], [4.272, 9.977, 7.289], [6.729, 8.332, 10.422], [0.707, 0.882, 12.572], [9.006, 7.194, 13.854], [1.027, 1.058, 6.151], [5.786, 3.07, 9.465], [3.034, 5.487, 8.337], [4.624, 2.185, 10.143], [7.544, 6.204, 7.059], [9.592, 7.358, 11.228], [8.376, 9.32, 8.3], [3.809, 1.007, 10.872], [7.953, 2.453, 13.319], [3.107, 3.1, 7.446], [0.102, 6.146, 7.281], [7.594, 2.522, 5.887], [7.888, 10.376, 6.02], [8.634, 1.475, 12.23], [9.104, 5.886, 6.752], [1.35, 9.315, 8.481], [1.879, 1.919, 12.917], [9.809, 0.246, 10.255], [0.933, 5.625, 11.194], [2.081, 4.222, 7.981], [1.308, 1.248, 7.756], [0.946, 4.78, 6.974], [2.177, 1.953, 5.373], [1.563, 3.297, 12.14], [8.712, 1.345, 8.08], [6.273, 9.744, 11.072], [7.343, 9.203, 7.02], [6.665, 4.953, 6.479], [6.41, 2.235, 13.648], [1.139, 9.95, 5.893], [4.701, 10.186, 10.902], [4.035, 5.504, 9.6], [8.544, 0.18, 9.204], [5.803, 9.532, 7.412], [6.145, 2.661, 7.95], [0.892, 7.412, 6.631], [7.179, 6.339, 8.638], [8.808, 0.831, 16.851], [1.497, 3.724, 9.44], [9.792, 0.413, 11.904], [2.012, 0.276, 8.868], [4.918, 3.121, 5.635], [3.349, 4.886, 10.931], [10.025, 1.533, 5.791], [2.228, 0.856, 10.37], [9.824, 7.954, 12.73], [5.243, 4.543, 9.215], [3.613, 2.255, 6.146], [4.774, 6.912, 9.811], [6.33, 9.622, 12.666], [2.094, 9.74, 21.778], [9.1, 8.068, 22.909], [0.36, 5.632, 21.3], [3.124, 8.998, 13.696], [9.237, 2.768, 20.796], [7.545, 4.086, 18.256], [9.109, 4.642, 21.806], [3.844, 4.194, 17.916], [5.769, 7.513, 19.023], [7.35, 6.823, 23.036], [5.628, 3.394, 18.555], [7.517, 1.079, 20.31], [5.598, 1.676, 22.483], [2.163, 7.221, 15.201], [0.887, 0.66, 17.343], [4.943, 7.02, 14.283], [0.38, 1.422, 20.567], [7.688, 3.018, 16.535], [3.841, 0.341, 22.316], [7.342, 0.34, 22.327], [5.597, 8.077, 22.902], [6.046, 10.448, 17.639], [3.854, 1.45, 20.537], [9.124, 3.004, 18.754], [4.436, 9.044, 18.896], [3.852, 9.263, 23.619], [10.298, 2.969, 16.458], [9.1, 1.672, 22.499], [0.278, 9.363, 17.01], [4.568, 2.35, 14.37], [7.831, 10.447, 18.671], [3.86, 5.635, 21.299], [2.155, 2.955, 18.259], [2.099, 1.676, 22.481], [7.275, 5.938, 19.359], [2.089, 7.169, 21.102], [7.91, 7.239, 15.548], [1.986, 5.33, 17.426], [8.978, 5.33, 17.488], [0.957, 7.891, 13.076], [2.107, 2.658, 20.722], [5.61, 4.649, 21.796], [0.47, 3.853, 20.138], [0.339, 0.338, 22.326], [5.591, 7.168, 21.096], [3.85, 6.821, 23.039], [0.002, 6.123, 19.28], [0.346, 9.258, 23.627], [2.238, 2.099, 14.497], [5.231, 9.17, 14.278], [7.34, 9.261, 23.627], [4.003, 2.951, 16.288], [2.109, 4.646, 21.797], [0.35, 6.817, 23.046], [7.359, 3.624, 20.405], [7.365, 5.633, 21.298], [7.012, 7.346, 17.459], [8.918, 2.1, 14.626], [1.707, 8.348, 17.811], [5.599, 9.741, 21.767], [2.262, 1.734, 16.624], [4.166, 6.16, 18.877], [0.23, 4.417, 18.106], [8.88, 7.304, 18.688], [5.468, 2.819, 20.698], [2.096, 8.072, 22.907], [4.708, 0.497, 14.894], [7.3, 8.746, 19.544], [9.517, 9.342, 18.655], [9.103, 7.165, 21.101], [9.094, 9.736, 21.781], [2.924, 7.082, 17.056], [6.723, 5.563, 15.261], [1.015, 9.421, 15.058], [4.483, 5.665, 16.358], [6.944, 8.829, 15.176], [3.586, 0.474, 17.488], [9.498, 7.755, 16.71], [4.39, 8.771, 16.501], [4.731, 4.472, 14.144], [8.956, 2.22, 16.181], [3.763, 3.898, 20.116], [1.85, 8.409, 14.248], [4.612, 9.871, 17.601], [5.219, 5.675, 14.937], [8.131, 3.965, 12.719]]}, "structure_after_r2SCAN": {"cell_angstrom": [10.5, 10.5, 29.0], "elements": "Si O Si O O O O Si Si Si O Si Si O O O O O Si O O O Si Si O O Si O O Si Si O Si O O O O O Si O O Si O O O O O Si Si O O O O Si Si O O O O O O Si Si O O O O Si O Si O O O Hf Hf O Hf Hf O Hf Hf O O O O O O O O O Hf Hf Hf O O O O O O O Hf Hf Hf Hf O O O O Hf O O O Hf O O Hf O O O O O Hf O O O O O Hf O O O O Hf O Hf Hf Hf Hf O O O O O Hf O O O O O O O O P O P P P O", "tags": "11111001000011011001110101010110000100111000010100101100000111001011101122211121121121111122211112121112121211111212221211212212111211111211122111111111111111", "positions_angstrom": [[6.392, 6.854, 9.978], [9.392, 9.563, 12.607], [1.819, 4.343, 10.923], [3.484, 1.554, 12.394], [7.189, 0.321, 10.126], [4.228, 0.771, 6.32], [3.615, 0.023, 8.674], [10.131, 6.135, 10.393], [8.544, 1.323, 6.436], [1.654, 8.799, 6.94], [7.317, 7.693, 6.417], [6.32, 3.353, 6.472], [7.746, 4.524, 11.203], [7.059, 3.261, 10.437], [10.498, 6.438, 8.861], [6.787, 5.838, 11.193], [9.072, 4.922, 10.383], [3.289, 8.769, 6.771], [4.272, 9.977, 7.289], [6.728, 8.362, 10.364], [0.728, 0.865, 12.517], [9.187, 7.162, 13.795], [1.027, 1.058, 6.151], [5.792, 3.089, 9.459], [3.034, 5.487, 8.337], [4.641, 2.191, 10.131], [7.544, 6.204, 7.059], [9.655, 7.454, 11.175], [8.376, 9.32, 8.3], [3.825, 1.007, 10.839], [7.978, 2.489, 13.218], [3.107, 3.1, 7.446], [0.102, 6.146, 7.281], [7.594, 2.522, 5.887], [7.888, 10.376, 6.02], [8.679, 1.552, 12.106], [9.104, 5.886, 6.752], [1.35, 9.315, 8.481], [1.891, 1.908, 12.859], [9.822, 0.208, 10.23], [0.914, 5.628, 11.213], [2.081, 4.222, 7.981], [1.308, 1.248, 7.756], [0.946, 4.78, 6.974], [2.177, 1.953, 5.373], [1.565, 3.292, 12.106], [8.712, 1.345, 8.08], [6.284, 9.77, 11.018], [7.343, 9.203, 7.02], [6.665, 4.953, 6.479], [6.442, 2.24, 13.524], [1.139, 9.95, 5.893], [4.706, 10.18, 10.878], [4.033, 5.519, 9.597], [8.544, 0.18, 9.204], [5.803, 9.532, 7.412], [6.145, 2.661, 7.95], [0.892, 7.412, 6.631], [7.179, 6.339, 8.638], [8.856, 0.929, 16.711], [1.487, 3.733, 9.434], [9.796, 0.429, 11.87], [2.012, 0.276, 8.868], [4.918, 3.121, 5.635], [3.337, 4.907, 10.922], [10.025, 1.533, 5.791], [2.239, 0.878, 10.354], [9.898, 8.03, 12.68], [5.237, 4.557, 9.211], [3.613, 2.255, 6.146], [4.765, 6.931, 9.789], [6.403, 9.68, 12.6], [2.105, 9.934, 21.563], [9.111, 8.263, 22.693], [0.372, 5.826, 21.085], [3.239, 9.117, 13.605], [9.244, 2.966, 20.59], [7.545, 4.275, 18.017], [9.121, 4.837, 21.59], [3.849, 4.286, 17.734], [5.772, 7.724, 18.804], [7.362, 7.018, 22.821], [5.654, 3.548, 18.342], [7.527, 1.285, 20.096], [5.61, 1.871, 22.267], [2.222, 7.357, 15.073], [0.894, 0.762, 17.395], [4.996, 7.02, 14.147], [0.382, 1.618, 20.365], [7.769, 3.128, 16.346], [3.852, 0.535, 22.1], [7.354, 0.535, 22.112], [5.609, 8.271, 22.686], [6.037, 10.646, 17.477], [3.87, 1.642, 20.326], [9.133, 3.23, 18.545], [4.474, 9.316, 18.844], [3.864, 9.457, 23.403], [10.388, 3.016, 16.295], [9.112, 1.867, 22.283], [0.366, 9.478, 16.927], [4.609, 2.322, 14.299], [7.832, 10.609, 18.495], [3.872, 5.83, 21.083], [2.147, 3.095, 18.159], [2.111, 1.871, 22.265], [7.27, 6.116, 19.147], [2.1, 7.364, 20.886], [8.078, 7.181, 15.479], [1.994, 5.436, 17.253], [8.975, 5.497, 17.186], [1.037, 8.1, 12.971], [2.117, 2.849, 20.499], [5.622, 4.843, 21.58], [0.472, 4.044, 19.943], [0.351, 0.533, 22.11], [5.602, 7.363, 20.881], [3.862, 7.016, 22.824], [-0.016, 6.284, 19.065], [0.357, 9.453, 23.412], [2.244, 2.091, 14.428], [5.361, 9.166, 14.208], [7.351, 9.456, 23.412], [3.963, 2.987, 16.176], [2.121, 4.841, 21.582], [0.362, 7.012, 22.83], [7.372, 3.825, 20.19], [7.377, 5.827, 21.083], [7.104, 7.567, 17.315], [8.99, 2.134, 14.483], [1.784, 8.458, 17.724], [5.611, 9.936, 21.551], [2.143, 1.872, 16.534], [4.171, 6.357, 18.688], [0.221, 4.597, 17.914], [8.886, 7.529, 18.564], [5.496, 3.01, 20.497], [2.108, 8.266, 22.692], [4.882, 0.501, 14.834], [7.298, 8.938, 19.4], [9.533, 9.507, 18.529], [9.115, 7.36, 20.885], [9.105, 9.93, 21.566], [2.955, 7.178, 16.942], [6.757, 5.587, 15.244], [1.15, 9.599, 14.985], [4.484, 5.708, 16.214], [7.082, 8.738, 15.004], [3.528, 0.528, 17.225], [9.608, 7.903, 16.604], [4.517, 8.784, 16.494], [4.834, 4.462, 14.049], [9.019, 2.301, 16.028], [3.791, 4.083, 19.918], [1.947, 8.568, 14.15], [4.618, 10.026, 17.482], [5.271, 5.69, 14.829], [8.139, 4.027, 12.692]]}, "run_times": ["melt and quench of 2 cells with the learned potential PET-MAD, 64 runs (158 atoms): 2,179 to 6,415 s each on 4 vCPUs (AMD EPYC, Intel Xeon).", "r²SCAN relaxation, 128 runs (158 atoms): 103 to 735 s each on 16 vCPUs (AMD EPYC, Intel Xeon).", "HSE06 single point, 4 runs (158 atoms): 361 to 470 s each on 16 vCPUs (AMD EPYC)."]}